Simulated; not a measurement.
{"formula": "Gd3Ni5Al19", "space_group": "Cmcm", "property": "Bader charges", "method": {"name": "r²SCAN, with Bader's analysis of the density", "program": "our DFT code", "known_error": "In our tests on over 100 crystals, our DFT code's and VASP's mean charges of an element differed by 0.01 e in the median, and by about 0.3 e at most, in perchlorates, where our DFT code's match a calculation with all the electrons."}, "notes": ["Sites are numbered by element in the order of the structure's list, and are given only where an element's atoms differ by 0.05 e or more.", "A Bader charge is not an oxidation state: in a salt it's usually smaller, and in an alloy it also counts how the atoms share the space.", "Our own script averages the atoms' charges, and gives any maximum of the density on a bond between two like atoms of a non-metal or metalloid to those atoms.", "Electrons between the atoms, as in an electride, count as an atom's unless the density has a maximum there.", "The remaining notes are on the crystal's structure and ground state.", "r²SCAN can choose the wrong magnetic order in a metal."], "caution": "The crystal's structure or ground state is in some doubt; see the notes after the results.", "structure": {"cell": {"a": 4.062, "b": 15.912, "c": 26.913}, "sites": [["Gd", "4c", 0, 0.1113, 0.25], ["Gd", "8f", 0, 0.3333, 0.1351], ["Ni", "4c", 0, 0.4536, 0.25], ["Ni", "8f", 0, 0.1592, 0.542], ["Ni", "8f", 0, 0.4467, 0.5835], ["Al", "4c", 0, 0.3059, 0.25], ["Al", "8f", 0, 0.036, 0.6001], ["Al", "8f", 0, 0.0787, 0.7018], ["Al", "8f", 0, 0.0965, 0.0375], ["Al", "8f", 0, 0.1292, 0.135], ["Al", "8f", 0, 0.2659, 0.0283], ["Al", "8f", 0, 0.2779, 0.693], ["Al", "8f", 0, 0.292, 0.5879], ["Al", "8f", 0, 0.432, 0.0305], ["Al", "8f", 0, 0.4659, 0.6735]], "relaxed_in": "r²SCAN", "starting_structure": "a measured one from the Crystallography Open Database"}, "values": {"mean_charges_e": {"Gd": 1.26, "Ni": -3.75, "Al": 0.79}, "charges_of_unlike_sites_e": {"Ni1": -3.64, "Ni2": -4.05, "Ni3": -3.51, "Al1": 0.22, "Al2": 1.06, "Al3": 0.63, "Al4": 1.39, "Al5": 0.26, "Al6": 1.45, "Al7": -0.35, "Al8": 0.72, "Al9": 1.4, "Al10": 0.82}, "mean_basin_volumes_Å3": {"Gd": 17.9, "Ni": 28.0, "Al": 12.7}}, "ground_state": {"method": "r²SCAN", "program": "our DFT code", "energy_above_hull_meV_per_atom": 4, "magnetic_order": "antiferromagnetic", "kind_of_order_is_decided_in_this_method": false}, "notes_on_the_results": {"notes": ["The remaining notes are on the crystal's structure and ground state.", "The magnetic order is undecided, since the lowest states are too close to rank with confidence."]}, "run_times": {"this_property": ["Our DFT code, r²SCAN single point with Bader charges (108 atoms, 48 k-points, spin-polarised): 5.5 min on 32 vCPUs (AMD EPYC)."]}}